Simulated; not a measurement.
{"formula": "LaV2Al20", "space_group": "Fd-3m", "property": "the elastic constants, and the bulk, shear and Young's moduli, in HSE06+D3", "method": {"name": "small strains in HSE06, starting from the crystal as relaxed in HSE06+D3", "program": "dft", "run_in": "HSE06+D3", "as_run": ["The DFT code strained the relaxed crystal in HSE06+D3. Its stresses are corrected for a coarse k-mesh by runs of r²SCAN+rVV10. r²SCAN+rVV10 has next to no gap there, so a second coarse mesh checks that correction."], "in_general": "The crystal is relaxed in HSE06, with D3 dispersion if its ground state is in HSE06+D3 or has layers, chains or molecules, and strained slightly along each independent direction, in its magnetic order. Each cell's atoms are relaxed on a coarse k-mesh, and r²SCAN's change of stress on a fine one corrects for that, except in magnetic, correlated or nearly gapless insulators. The moduli are Hill's means at 0 K. The DFT code relaxes the crystal and each strained cell's atoms, and gives the stresses. Our own scripts combine them and fit the constants.", "caveats": ["Those differ slightly, which adds to the error of any difference between the runs, and can by itself fail a check."]}, "notes": ["The DFT code strained the relaxed crystal in HSE06+D3. Its stresses are corrected for a coarse k-mesh by runs of r²SCAN+rVV10. r²SCAN+rVV10 has next to no gap there, so a second coarse mesh checks that correction."], "structure": {"origin_choice": 2, "cell": {"a": 14.267}, "sites": [["La", "8a", 0.125, 0.125, 0.125], ["V", "16d", 0.5, 0.5, 0.5], ["Al", "16c", 0, 0, 0], ["Al", "48f", 0.4875, 0.125, 0.125], ["Al", "96g", 0.0585, 0.0585, 0.3261]], "relaxed_in": "HSE06+D3", "starting_structure": "a measured one from the Crystallography Open Database"}, "values": {"bulk_modulus_in_HSE06+D3_in_GPa": 108, "shear_modulus_in_HSE06+D3_in_GPa": 76, "Young's_modulus_in_HSE06+D3_in_GPa": 185}, "notes_on_the_results": {"notes": ["Elastic constants in GPa (atoms relaxed under strains of about 2%): C₁₁ = 203, C₁₂ = 60.8, C₄₄ = 80.2.", "A polycrystal, by Hill's mean: bulk modulus 108 GPa, shear modulus 76.4 GPa, Young's modulus 185 GPa, Poisson's ratio 0.21.", "With 16 k-points on the coarse mesh in place of 8, the bulk and shear moduli are 108 and 76.6 GPa, and single strains' stiffnesses move by up to 2%.", "Held at HSE06+D3's lattice and not its own, and with its atoms relaxed, r²SCAN+rVV10 gives a bulk modulus of 118 GPa and a shear modulus of 78.2 GPa."], "on_the_method": {"caveats": ["With 16 k-points on the coarse mesh in place of 8, the bulk and shear moduli are 108 and 76.6 GPa, and single strains' stiffnesses move by up to 2%."]}}, "run_times": {"this_calculation": ["r²SCAN+rVV10 relaxation in a fixed cell for the elastic constants, 3 runs (46 atoms, 6×6×6 k-mesh): from 35 s (3 steps) to 1.8 min (5 steps) on 16 vCPUs (AMD EPYC), summing to 4.0 min.", "HSE06+D3 relaxation in a fixed cell for the elastic constants, 2 runs (46 atoms, 2×2×2 k-mesh, 5 steps): 5.3 to 17 min each on 16 vCPUs.", "r²SCAN+rVV10 single point for the elastic constants, 2 runs (46 atoms, 2×2×2 k-mesh): 21 to 22 s each on 4 vCPUs (AMD EPYC).", "r²SCAN+rVV10 single point for the elastic constants, 2 runs (46 atoms, 16 k-points): 5 to 7 s each on 16 vCPUs (AMD EPYC).", "r²SCAN+rVV10 single point for the elastic constants, 2 runs (46 atoms, 6×6×6 k-mesh): 21 to 40 s each on 16 vCPUs (AMD EPYC).", "HSE06+D3 single point for the elastic constants, 2 runs (46 atoms, 16 k-points): 1.9 to 3.2 min each on 32 vCPUs (AMD EPYC).", "Together these used 10 vCPU-hours."]}}